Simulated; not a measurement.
{"formula": "La3Pd2Ge7", "space_group": "P2/m", "property": "orbital make-up of the electronic states", "method": {"name": "r²SCAN, with Löwdin's projections of the states", "program": "our DFT code", "known_error": "In our tests on 61 crystals, our DFT code and VASP agreed within 0.05 eV on a centre and 1 point on a share nine times in ten, but another choice of orbitals often changes a share by 10 to 60% of itself, and typically moves a centre by 0.1 eV, or by 0.3 for an early metal's d and 0.7 for a metal's p."}, "notes": ["Our DFT code projects the states on free atoms' orbitals, made orthogonal by Löwdin's method, and our own script averages over energy, so counts and shares are approximate.", "A shell's centre is the mean energy of the middle 80% of its filled states, over all its element's atoms, and its marks are the means around their 10% and 90% points. Its count includes its share of the bonds, so a formally empty shell has one too.", "Energies are from the Fermi level, and states are counted down to −12 eV, or −17 for La 5d, Ge 4s and Ge 4p. A shell may have gaps between its marks, so its centre is a mean and needn't be a level. Weight in a distant band can pull a mark far out, and the centre too.", "Densities of states are of both spins, and are converged to about 5%, except beside narrow peaks and in dips. Those at the Fermi level are averaged over about 0.1 eV, so beside a steep edge they take in its tail.", "The rest of the states lies in shells that aren't named, such as most elements' outer s, or in no orbital, as between the atoms. Most metals' empty p shells aren't projected on, so their neighbours' counts and shares take in part of that weight.", "The d shell of La is wide enough to take in part of the neighbours' states, so its weight in the filled states and at the Fermi level can be too high.", "The f shell of La is empty in the free atom, so its count is mixed in from other states, and its weight in the filled states and at the Fermi level depends much on the projection."], "structure": {"cell": {"a": 4.415, "b": 4.395, "c": 13.401, "beta": 98.7}, "sites": [["La", "1a", 0, 0, 0], ["La", "2n", 0.3093, 0.5, 0.6348], ["Pd", "2m", 0.1184, 0, 0.2607], ["Ge", "1e", 0.5, 0.5, 0], ["Ge", "2m", 0.2267, 0, 0.4487], ["Ge", "2m", 0.4159, 0, 0.8286], ["Ge", "2n", 0.154, 0.5, 0.171]], "relaxed_in": "r²SCAN", "starting_structure": "a calculated one from the Alexandria database"}, "values": {"filled_shells": {"La 5d": {"electrons_per_atom": 2.2, "centre_eV": -2.75, "lower_mark_eV": -8.6, "upper_mark_eV": -0.5}, "La 4f": {"electrons_per_atom": 0.2, "centre_eV": -1.59, "lower_mark_eV": -5.5, "upper_mark_eV": -0.2}, "Pd 4d": {"electrons_per_atom": 9.2, "centre_eV": -3.95, "lower_mark_eV": -5.4, "upper_mark_eV": -2.1}, "Ge 4s": {"electrons_per_atom": 1.4, "centre_eV": -8.32, "lower_mark_eV": -10.4, "upper_mark_eV": -3.2}, "Ge 4p": {"electrons_per_atom": 2.6, "centre_eV": -2.83, "lower_mark_eV": -7.1, "upper_mark_eV": -0.7}}, "states_at_the_fermi_level_per_eV_per_atom": 0.34, "mean_states_per_eV_per_atom_in_ranges_from_the_fermi_level": {"−1.5 to 0 eV": 0.53, "−0.3 to 0 eV": 0.4, "0 to 0.3 eV": 0.29, "0 to 1.5 eV": 0.39}, "shares_at_the_fermi_level_percent": {"Ge 4p": 46, "La 5d": 28, "Pd 4d": 8, "Ge 4s": 7, "La 4f": 7, "the rest": 4}, "states_at_the_fermi_level_per_eV_per_atom_of_its_element": {"La 5d": 0.39, "La 4f": 0.089, "Pd 4d": 0.16, "Ge 4s": 0.043, "Ge 4p": 0.27}}, "ground_state": {"method": "r²SCAN", "program": "our DFT code", "energy_above_hull_meV_per_atom": 59, "magnetic_order": "none"}, "notes_on_the_results": {"notes": ["Within 1.5 eV of the Fermi level the density of states, per eV and atom and averaged over about 0.1 eV, is highest (0.70) at the upper end of that range. Within 1.5 eV of the Fermi level it is lowest (0.27) at +0.15 eV."]}, "run_times": {"this_property": ["Our DFT code, r²SCAN single point with density of states (12 atoms, 192 k-points, 1,125-point k-mesh for the density of states): 45 s on 16 vCPUs (AMD EPYC)."]}}